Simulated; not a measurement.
{"formula": "BaAgI3", "space_group": "C2/m", "property": "electric field gradients and quadrupole couplings", "method": {"name": "r²SCAN+rVV10", "program": "dft", "known_error": "In our tests on 74 crystals, 83 quadrupole couplings of various elements lay typically 10% from the measured ones, and within 25% four times in five, though small ones can be far off."}, "notes": ["The gradients are for atoms at rest. Vzz is the tensor's principal value of largest size. A coupling is the size of eQVzz/h, for the isotope's tabulated quadrupole moment Q (Stone, IAEA, INDC(NDS)-0833, 2021). A site's number counts its element's sites in the structure's order.", "Spin–orbit coupling is left out, which can move the gradients at and beside I. In our tests it moved some heavy elements' by next to nothing, and Bi's in Bi₂Se₃ by over half.", "The remaining notes are on the crystal's structure and ground state.", "r²SCAN+rVV10 puts Cu's and Ag's filled d levels too high, so such a compound's gap is typically 1 to 2 eV too narrow, and can close.", "With spin–orbit coupling a gap in r²SCAN+rVV10 is usually too narrow, so it needn't be nearer the real one than the gap without."], "caution": "Some of these results are doubtful; see the notes after them.", "structure": {"cell": {"a": 14.896, "b": 10.692, "c": 5.038, "beta": 89.18}, "sites": [["Ag", "4g", 0, 0.1924, 0], ["Ba", "4i", 0.2636, 0, 0.2295], ["I", "4i", 0.1048, 0, 0.7356], ["I", "8j", 0.1409, 0.3067, 0.268]], "relaxed_in": "r²SCAN+rVV10", "starting_structure": "a calculated one from the Alexandria database"}, "values": {"sites": {"Ag": {"Vzz_1e21_V_per_m2": 4.28, "asymmetry": 0.9}, "Ba": {"Vzz_1e21_V_per_m2": -4.99, "asymmetry": 0.43, "isotope": "137Ba", "quadrupole_coupling_size_MHz": 28.5, "highest_NQR_line_MHz": 14.7}, "I1": {"Vzz_1e21_V_per_m2": -12.0, "asymmetry": 0.55, "Vzz_axis": "at 90° to its shortest bond (to Ag)", "isotope": "127I", "quadrupole_coupling_size_MHz": 200, "highest_NQR_line_MHz": 57.1}, "I2": {"Vzz_1e21_V_per_m2": 19.6, "asymmetry": 0.11, "Vzz_axis": "towards a neighbouring Ag", "isotope": "127I", "quadrupole_coupling_size_MHz": 327, "highest_NQR_line_MHz": 97.8}}}, "ground_state": {"method": "r²SCAN+rVV10", "program": "dft", "energy_above_hull_meV_per_atom": 43, "magnetic_order": "none"}, "notes_on_the_results": {"notes": ["By Löwdin's projections, I1's p orbital along the axis of Vzz holds 1.83 electrons, and the two across it 1.79 each on average; I2's p orbital along the axis of Vzz holds 1.74 electrons, and the two across it 1.84 each on average. These counts move charge from anions to cations, so they compare only between sites with like neighbours, and to about 0.03 electron. In our tests an imbalance of under 0.2 electron followed the gradient poorly.", "Where the asymmetry is near 1, Vzz's sign and axis say little."]}, "run_times": {"this_property": ["r²SCAN+rVV10 single point with electric field gradients (10 atoms, 96 k-points): 12 s on 16 vCPUs (Intel Xeon).", "r²SCAN+rVV10 single point (10 atoms, 96 k-points): 12 s on 16 vCPUs (AMD EPYC).", "Together these used 6.4 vCPU-minutes."]}}